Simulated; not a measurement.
{"formula": "CaSiN2", "space_group": "Pbca", "property": "infrared spectrum", "method": {"name": "r²SCAN, from the harmonic vibrations at Γ and the Born charges", "program": "dft", "known_error": "In our tests of r²SCAN on 200 measured infrared and Raman lines of 41 crystals, half of the frequencies were within 1.6% and nine in ten within 7%, soft ones worst, but no intensity was compared with a measurement."}, "notes": ["By symmetry, the optical modes are 24Ag + 24B1g + 24B2g + 24B3g, seen in Raman spectra alone; 23B1u + 23B2u + 23B3u, seen in infrared spectra alone; and 24Au, seen in neither.", "Only a few kinds of bond are examined in naming a mode's motion, so it may also stretch others.", "The lines are at their harmonic, transverse frequencies. Stability away from Γ wasn't calculated. Intensities are areas, averaged over directions and for a mole of the formula as it's written. A relative one has the largest as 100, and is null where symmetry forbids the line. Brackets give the direction of the field that is absorbed. Only the main shares of the kinetic energy are given.", "The remaining notes are on the crystal's structure and ground state.", "A real form can lie above another if it is made at high pressure or temperature. DFT can also misrank two forms, as r²SCAN puts rutile above anatase, and hcp Co above bcc.", "The gap in r²SCAN is typically 20 to 30% too narrow, by our tests."], "caution": "Some of these results are doubtful; see the notes after them.", "values": {"infrared_active_lines": 69, "strongest_line_cm-1": 688, "its_intensity_km_per_mol": 496, "total_intensity_km_per_mol": 4786, "highest_polar_longitudinal_frequency_cm-1": 1033, "lines": [{"frequency_cm-1": 56, "symmetry": "Au", "relative_intensity": null, "raman_active": false, "kinetic_energy": "Ca 70%, N 28%"}, {"frequency_cm-1": 93, "symmetry": "Ag", "relative_intensity": null, "raman_active": true, "kinetic_energy": "Ca 59%, N 23%, Si 17%"}, {"frequency_cm-1": 97, "symmetry": "B2u (∥ b)", "relative_intensity": 0, "raman_active": false, "kinetic_energy": "Ca 86%"}, {"frequency_cm-1": 98, "symmetry": "B2g", "relative_intensity": null, "raman_active": true, "kinetic_energy": "Ca 72%, N 21%"}, {"frequency_cm-1": 102, "symmetry": "B3u (∥ a)", "relative_intensity": 3, "raman_active": false, "kinetic_energy": "Ca 95%"}, {"frequency_cm-1": 104, "symmetry": "B2g", "relative_intensity": null, "raman_active": true, "kinetic_energy": "Ca 79%, N 20%"}, {"frequency_cm-1": 105, "symmetry": "B1u (∥ c)", "relative_intensity": 0, "raman_active": false, "kinetic_energy": "Ca 90%"}, {"frequency_cm-1": 111, "symmetry": "Ag", "relative_intensity": null, "raman_active": true, "kinetic_energy": "Ca 58%, N 33%"}, {"frequency_cm-1": 111, "symmetry": "B3g", "relative_intensity": null, "raman_active": true, "kinetic_energy": "Ca 93%"}, {"frequency_cm-1": 113, "symmetry": "Au", "relative_intensity": null, "raman_active": false, "kinetic_energy": "Ca 89%"}, {"frequency_cm-1": 118, "symmetry": "B1g", "relative_intensity": null, "raman_active": true, "kinetic_energy": "Ca 58%, N 29%"}, {"frequency_cm-1": 118, "symmetry": "B1g", "relative_intensity": null, "raman_active": true, "kinetic_energy": "Ca 86%"}, {"frequency_cm-1": 122, "symmetry": "B1u (∥ c)", "relative_intensity": 0, "raman_active": false, "kinetic_energy": "Ca 91%"}, {"frequency_cm-1": 131, "symmetry": "B2u (∥ b)", "relative_intensity": 16, "raman_active": false, "kinetic_energy": "Ca 81%"}, {"frequency_cm-1": 134, "symmetry": "Ag", "relative_intensity": null, "raman_active": true, "kinetic_energy": "N 39%, Ca 36%, Si 25%"}, {"frequency_cm-1": 139, "symmetry": "B3g", "relative_intensity": null, "raman_active": true, "kinetic_energy": "N 44%, Ca 29%, Si 28%"}, {"frequency_cm-1": 140, "symmetry": "Au", "relative_intensity": null, "raman_active": false, "kinetic_energy": "Ca 82%"}, {"frequency_cm-1": 145, "symmetry": "B1g", "relative_intensity": null, "raman_active": true, "kinetic_energy": "Ca 49%, N 28%, Si 23%"}, {"frequency_cm-1": 148, "symmetry": "B3u (∥ a)", "relative_intensity": 6, "raman_active": false, "kinetic_energy": "Ca 66%, N 25%"}, {"frequency_cm-1": 168, "symmetry": "B3u (∥ a)", "relative_intensity": 3, "raman_active": false, "kinetic_energy": "Ca 80%, N 19%"}, {"frequency_cm-1": 169, "symmetry": "Ag", "relative_intensity": null, "raman_active": true, "kinetic_energy": "Ca 87%"}, {"frequency_cm-1": 169, "symmetry": "B1u (∥ c)", "relative_intensity": 0, "raman_active": false, "kinetic_energy": "N 40%, Ca 35%, Si 25%"}, {"frequency_cm-1": 175, "symmetry": "B1g", "relative_intensity": null, "raman_active": true, "kinetic_energy": "Ca 54%, N 30%, Si 16%"}, {"frequency_cm-1": 177, "symmetry": "B2g", "relative_intensity": null, "raman_active": true, "kinetic_energy": "Ca 72%, N 17%"}, {"frequency_cm-1": 177, "symmetry": "Ag", "relative_intensity": null, "raman_active": true, "kinetic_energy": "N 49%, Ca 37%"}, {"frequency_cm-1": 179, "symmetry": "Au", "relative_intensity": null, "raman_active": false, "kinetic_energy": "Ca 36%, N 34%, Si 30%"}, {"frequency_cm-1": 181, "symmetry": "B2u (∥ b)", "relative_intensity": 8, "raman_active": false, "kinetic_energy": "Ca 65%, N 21%"}, {"frequency_cm-1": 181, "symmetry": "B3g", "relative_intensity": null, "raman_active": true, "kinetic_energy": "N 50%, Ca 45%"}, {"frequency_cm-1": 191, "symmetry": "Au", "relative_intensity": null, "raman_active": false, "kinetic_energy": "Ca 67%, Si 17%, N 15%"}, {"frequency_cm-1": 192, "symmetry": "B1u (∥ c)", "relative_intensity": 0, "raman_active": false, "kinetic_energy": "Ca 76%, N 16%"}, {"frequency_cm-1": 197, "symmetry": "B3g", "relative_intensity": null, "raman_active": true, "kinetic_energy": "Ca 83%"}, {"frequency_cm-1": 198, "symmetry": "B3u (∥ a)", "relative_intensity": 24, "raman_active": false, "kinetic_energy": "Ca 72%, N 17%"}, {"frequency_cm-1": 200, "symmetry": "B2g", "relative_intensity": null, "raman_active": true, "kinetic_energy": "Ca 41%, N 30%, Si 29%"}, {"frequency_cm-1": 200, "symmetry": "B2u (∥ b)", "relative_intensity": 7, "raman_active": false, "kinetic_energy": "Ca 44%, N 37%, Si 19%"}, {"frequency_cm-1": 206, "symmetry": "B3g", "relative_intensity": null, "raman_active": true, "kinetic_energy": "Ca 48%, N 42%"}, {"frequency_cm-1": 212, "symmetry": "Ag", "relative_intensity": null, "raman_active": true, "kinetic_energy": "N 42%, Si 32%, Ca 26%"}, {"frequency_cm-1": 215, "symmetry": "B1g", "relative_intensity": null, "raman_active": true, "kinetic_energy": "Ca 71%, N 18%"}, {"frequency_cm-1": 218, "symmetry": "B2g", "relative_intensity": null, "raman_active": true, "kinetic_energy": "Ca 72%"}, {"frequency_cm-1": 219, "symmetry": "B2u (∥ b)", "relative_intensity": 22, "raman_active": false, "kinetic_energy": "Ca 43%, N 31%, Si 27%"}, {"frequency_cm-1": 230, "symmetry": "Au", "relative_intensity": null, "raman_active": false, "kinetic_energy": "N 66%, Ca 31%"}, {"frequency_cm-1": 231, "symmetry": "B3u (∥ a)", "relative_intensity": 5, "raman_active": false, "kinetic_energy": "N 50%, Si 28%, Ca 22%"}, {"frequency_cm-1": 234, "symmetry": "B1u (∥ c)", "relative_intensity": 2, "raman_active": false, "kinetic_energy": "N 46%, Ca 44%"}, {"frequency_cm-1": 234, "symmetry": "B3u (∥ a)", "relative_intensity": 2, "raman_active": false, "kinetic_energy": "N 50%, Ca 40%"}, {"frequency_cm-1": 234, "symmetry": "B2u (∥ b)", "relative_intensity": 0, "raman_active": false, "kinetic_energy": "Ca 65%, N 20%"}, {"frequency_cm-1": 239, "symmetry": "B1g", "relative_intensity": null, "raman_active": true, "kinetic_energy": "Ca 68%, N 20%"}, {"frequency_cm-1": 241, "symmetry": "B2g", "relative_intensity": null, "raman_active": true, "kinetic_energy": "Ca 58%, N 31%"}, {"frequency_cm-1": 241, "symmetry": "B1g", "relative_intensity": null, "raman_active": true, "kinetic_energy": "N 36%, Si 32%, Ca 32%"}, {"frequency_cm-1": 242, "symmetry": "B3g", "relative_intensity": null, "raman_active": true, "kinetic_energy": "N 41%, Ca 38%, Si 21%"}, {"frequency_cm-1": 243, "symmetry": "Au", "relative_intensity": null, "raman_active": false, "kinetic_energy": "Ca 67%, N 22%"}, {"frequency_cm-1": 247, "symmetry": "Ag", "relative_intensity": null, "raman_active": true, "kinetic_energy": "Ca 73%, N 16%"}, {"frequency_cm-1": 249, "symmetry": "B3g", "relative_intensity": null, "raman_active": true, "kinetic_energy": "Ca 81%"}, {"frequency_cm-1": 253, "symmetry": "B1u (∥ c)", "relative_intensity": 0, "raman_active": false, "kinetic_energy": "Ca 48%, N 39%"}, {"frequency_cm-1": 258, "symmetry": "B2u (∥ b)", "relative_intensity": 1, "raman_active": false, "kinetic_energy": "Ca 80%"}, {"frequency_cm-1": 264, "symmetry": "B2g", "relative_intensity": null, "raman_active": true, "kinetic_energy": "Ca 77%, N 22%"}, {"frequency_cm-1": 266, "symmetry": "Ag", "relative_intensity": null, "raman_active": true, "kinetic_energy": "Ca 71%, N 17%"}, {"frequency_cm-1": 269, "symmetry": "B3u (∥ a)", "relative_intensity": 17, "raman_active": false, "kinetic_energy": "Ca 59%, N 30%"}, {"frequency_cm-1": 272, "symmetry": "B1u (∥ c)", "relative_intensity": 29, "raman_active": false, "kinetic_energy": "Ca 49%, N 35%, Si 15%"}, {"frequency_cm-1": 275, "symmetry": "B1g", "relative_intensity": null, "raman_active": true, "kinetic_energy": "Ca 52%, N 35%"}, {"frequency_cm-1": 275, "symmetry": "Ag", "relative_intensity": null, "raman_active": true, "kinetic_energy": "Ca 85%"}, {"frequency_cm-1": 279, "symmetry": "Au", "relative_intensity": null, "raman_active": false, "kinetic_energy": "Ca 63%, Si 19%, N 18%"}, {"frequency_cm-1": 283, "symmetry": "B3g", "relative_intensity": null, "raman_active": true, "kinetic_energy": "Ca 44%, Si 33%, N 23%"}, {"frequency_cm-1": 283, "symmetry": "B2u (∥ b)", "relative_intensity": 6, "raman_active": false, "kinetic_energy": "Ca 50%, N 29%, Si 21%"}, {"frequency_cm-1": 285, "symmetry": "B3u (∥ a)", "relative_intensity": 0, "raman_active": false, "kinetic_energy": "Ca 60%, N 21%, Si 19%"}, {"frequency_cm-1": 286, "symmetry": "B3g", "relative_intensity": null, "raman_active": true, "kinetic_energy": "Ca 64%, N 21%, Si 16%"}, {"frequency_cm-1": 286, "symmetry": "B1u (∥ c)", "relative_intensity": 5, "raman_active": false, "kinetic_energy": "Ca 57%, N 36%"}, {"frequency_cm-1": 294, "symmetry": "B2g", "relative_intensity": null, "raman_active": true, "kinetic_energy": "Ca 52%, N 28%, Si 21%"}, {"frequency_cm-1": 298, "symmetry": "B1g", "relative_intensity": null, "raman_active": true, "kinetic_energy": "Ca 69%, N 19%"}, {"frequency_cm-1": 302, "symmetry": "B3g", "relative_intensity": null, "raman_active": true, "kinetic_energy": "Ca 56%, Si 26%, N 18%"}, {"frequency_cm-1": 308, "symmetry": "B2u (∥ b)", "relative_intensity": 0, "raman_active": false, "kinetic_energy": "N 69%, Si 26%"}, {"frequency_cm-1": 309, "symmetry": "B2g", "relative_intensity": null, "raman_active": true, "kinetic_energy": "N 41%, Ca 36%, Si 23%"}, {"frequency_cm-1": 315, "symmetry": "Au", "relative_intensity": null, "raman_active": false, "kinetic_energy": "Ca 42%, Si 34%, N 24%"}, {"frequency_cm-1": 317, "symmetry": "B1u (∥ c)", "relative_intensity": 7, "raman_active": false, "kinetic_energy": "Ca 51%, N 40%"}, {"frequency_cm-1": 319, "symmetry": "Ag", "relative_intensity": null, "raman_active": true, "kinetic_energy": "N 56%, Ca 22%, Si 22%"}, {"frequency_cm-1": 321, "symmetry": "B1g", "relative_intensity": null, "raman_active": true, "kinetic_energy": "N 66%, Si 19%, Ca 15%"}, {"frequency_cm-1": 326, "symmetry": "B2u (∥ b)", "relative_intensity": 0, "raman_active": false, "kinetic_energy": "N 80%, Ca 16%"}, {"frequency_cm-1": 333, "symmetry": "B3u (∥ a)", "relative_intensity": 0, "raman_active": false, "kinetic_energy": "N 41%, Si 37%, Ca 22%"}, {"frequency_cm-1": 336, "symmetry": "B2g", "relative_intensity": null, "raman_active": true, "kinetic_energy": "N 72%, Si 17%"}, {"frequency_cm-1": 342, "symmetry": "Ag", "relative_intensity": null, "raman_active": true, "kinetic_energy": "N 74%, Ca 15%"}, {"frequency_cm-1": 343, "symmetry": "B3g", "relative_intensity": null, "raman_active": true, "kinetic_energy": "N 79%"}, {"frequency_cm-1": 346, "symmetry": "B1g", "relative_intensity": null, "raman_active": true, "kinetic_energy": "N 53%, Si 26%, Ca 22%"}, {"frequency_cm-1": 349, "symmetry": "Au", "relative_intensity": null, "raman_active": false, "kinetic_energy": "N 80%, Ca 16%"}, {"frequency_cm-1": 351, "symmetry": "B2u (∥ b)", "relative_intensity": 0, "raman_active": false, "kinetic_energy": "N 75%, Si 15%"}, {"frequency_cm-1": 356, "symmetry": "Ag", "relative_intensity": null, "raman_active": true, "kinetic_energy": "N 53%, Ca 24%, Si 23%"}, {"frequency_cm-1": 357, "symmetry": "B2g", "relative_intensity": null, "raman_active": true, "kinetic_energy": "Si 45%, N 44%"}, {"frequency_cm-1": 364, "symmetry": "B3u (∥ a)", "relative_intensity": 0, "raman_active": false, "kinetic_energy": "N 76%, Si 17%"}, {"frequency_cm-1": 364, "symmetry": "B1u (∥ c)", "relative_intensity": 0, "raman_active": false, "kinetic_energy": "N 65%, Si 28%"}, {"frequency_cm-1": 372, "symmetry": "B1g", "relative_intensity": null, "raman_active": true, "kinetic_energy": "N 62%, Si 29%"}, {"frequency_cm-1": 403, "symmetry": "Au", "relative_intensity": null, "raman_active": false, "kinetic_energy": "N 68%, Si 24%"}, {"frequency_cm-1": 405, "symmetry": "B1u (∥ c)", "relative_intensity": 5, "raman_active": false, "kinetic_energy": "N 84%"}, {"frequency_cm-1": 405, "symmetry": "B3u (∥ a)", "relative_intensity": 2, "raman_active": false, "kinetic_energy": "N 58%, Si 34%"}, {"frequency_cm-1": 408, "symmetry": "B2g", "relative_intensity": null, "raman_active": true, "kinetic_energy": "N 88%"}, {"frequency_cm-1": 409, "symmetry": "B3g", "relative_intensity": null, "raman_active": true, "kinetic_energy": "N 79%, Si 21%"}, {"frequency_cm-1": 412, "symmetry": "Au", "relative_intensity": null, "raman_active": false, "kinetic_energy": "N 78%"}, {"frequency_cm-1": 419, "symmetry": "B2g", "relative_intensity": null, "raman_active": true, "kinetic_energy": "Si 50%, N 41%"}, {"frequency_cm-1": 421, "symmetry": "Ag", "relative_intensity": null, "raman_active": true, "kinetic_energy": "N 64%, Si 35%"}, {"frequency_cm-1": 425, "symmetry": "Au", "relative_intensity": null, "raman_active": false, "kinetic_energy": "Si 53%, N 40%"}, {"frequency_cm-1": 429, "symmetry": "B3u (∥ a)", "relative_intensity": 0, "raman_active": false, "kinetic_energy": "N 60%, Si 32%"}, {"frequency_cm-1": 433, "symmetry": "B1u (∥ c)", "relative_intensity": 2, "raman_active": false, "kinetic_energy": "Si 49%, N 49%"}, {"frequency_cm-1": 435, "symmetry": "Au", "relative_intensity": null, "raman_active": false, "kinetic_energy": "N 57%, Si 39%"}, {"frequency_cm-1": 436, "symmetry": "B3u (∥ a)", "relative_intensity": 5, "raman_active": false, "kinetic_energy": "N 58%, Si 37%"}, {"frequency_cm-1": 443, "symmetry": "B3g", "relative_intensity": null, "raman_active": true, "kinetic_energy": "N 86%"}, {"frequency_cm-1": 463, "symmetry": "B3g", "relative_intensity": null, "raman_active": true, "kinetic_energy": "Si 54%, N 43%"}, {"frequency_cm-1": 466, "symmetry": "Au", "relative_intensity": null, "raman_active": false, "kinetic_energy": "N 50%, Si 45%"}, {"frequency_cm-1": 469, "symmetry": "B1g", "relative_intensity": null, "raman_active": true, "kinetic_energy": "N 61%, Si 33%"}, {"frequency_cm-1": 478, "symmetry": "Ag", "relative_intensity": null, "raman_active": true, "kinetic_energy": "N 54%, Si 45%"}, {"frequency_cm-1": 483, "symmetry": "B2u (∥ b)", "relative_intensity": 13, "raman_active": false, "kinetic_energy": "N 66%, Si 33%"}, {"frequency_cm-1": 484, "symmetry": "B1g", "relative_intensity": null, "raman_active": true, "kinetic_energy": "N 49%, Si 47%"}, {"frequency_cm-1": 492, "symmetry": "B3u (∥ a)", "relative_intensity": 4, "raman_active": false, "kinetic_energy": "N 61%, Si 30%"}, {"frequency_cm-1": 495, "symmetry": "B2u (∥ b)", "relative_intensity": 0, "raman_active": false, "kinetic_energy": "Si 54%, N 45%"}, {"frequency_cm-1": 497, "symmetry": "B2g", "relative_intensity": null, "raman_active": true, "kinetic_energy": "N 71%, Si 26%"}, {"frequency_cm-1": 508, "symmetry": "B1g", "relative_intensity": null, "raman_active": true, "kinetic_energy": "N 70%, Si 28%"}, {"frequency_cm-1": 518, "symmetry": "Ag", "relative_intensity": null, "raman_active": true, "kinetic_energy": "Si 59%, N 41%"}, {"frequency_cm-1": 523, "symmetry": "B3u (∥ a)", "relative_intensity": 37, "raman_active": false, "kinetic_energy": "N 54%, Si 45%"}, {"frequency_cm-1": 530, "symmetry": "B2u (∥ b)", "relative_intensity": 52, "raman_active": false, "kinetic_energy": "N 70%, Si 27%"}, {"frequency_cm-1": 535, "symmetry": "B1u (∥ c)", "relative_intensity": 3, "raman_active": false, "kinetic_energy": "N 69%, Si 29%"}, {"frequency_cm-1": 535, "symmetry": "Ag", "relative_intensity": null, "raman_active": true, "kinetic_energy": "N 86%"}, {"frequency_cm-1": 537, "symmetry": "B3g", "relative_intensity": null, "raman_active": true, "kinetic_energy": "N 72%, Si 24%"}, {"frequency_cm-1": 539, "symmetry": "B2g", "relative_intensity": null, "raman_active": true, "kinetic_energy": "Si 51%, N 48%"}, {"frequency_cm-1": 545, "symmetry": "Ag", "relative_intensity": null, "raman_active": true, "kinetic_energy": "N 66%, Si 32%"}, {"frequency_cm-1": 545, "symmetry": "B2u (∥ b)", "relative_intensity": 5, "raman_active": false, "kinetic_energy": "N 65%, Si 30%"}, {"frequency_cm-1": 547, "symmetry": "B1u (∥ c)", "relative_intensity": 24, "raman_active": false, "kinetic_energy": "N 55%, Si 43%"}, {"frequency_cm-1": 553, "symmetry": "B1g", "relative_intensity": null, "raman_active": true, "kinetic_energy": "N 62%, Si 37%"}, {"frequency_cm-1": 555, "symmetry": "B3g", "relative_intensity": null, "raman_active": true, "kinetic_energy": "Si 60%, N 39%"}, {"frequency_cm-1": 556, "symmetry": "Au", "relative_intensity": null, "raman_active": false, "kinetic_energy": "N 78%, Si 20%"}, {"frequency_cm-1": 560, "symmetry": "B1u (∥ c)", "relative_intensity": 10, "raman_active": false, "kinetic_energy": "N 51%, Si 48%"}, {"frequency_cm-1": 562, "symmetry": "B3u (∥ a)", "relative_intensity": 2, "raman_active": false, "kinetic_energy": "N 72%, Si 26%"}, {"frequency_cm-1": 568, "symmetry": "Au", "relative_intensity": null, "raman_active": false, "kinetic_energy": "N 55%, Si 44%"}, {"frequency_cm-1": 569, "symmetry": "B3g", "relative_intensity": null, "raman_active": true, "kinetic_energy": "Si 54%, N 45%"}, {"frequency_cm-1": 570, "symmetry": "B2g", "relative_intensity": null, "raman_active": true, "kinetic_energy": "N 71%, Si 26%"}, {"frequency_cm-1": 579, "symmetry": "B3u (∥ a)", "relative_intensity": 29, "raman_active": false, "kinetic_energy": "N 64%, Si 36%"}, {"frequency_cm-1": 580, "symmetry": "B1g", "relative_intensity": null, "raman_active": true, "kinetic_energy": "N 69%, Si 31%"}, {"frequency_cm-1": 582, "symmetry": "B2u (∥ b)", "relative_intensity": 0, "raman_active": false, "kinetic_energy": "Si 59%, N 39%"}, {"frequency_cm-1": 607, "symmetry": "Ag", "relative_intensity": null, "raman_active": true, "kinetic_energy": "Si 55%, N 44%"}, {"frequency_cm-1": 614, "symmetry": "B1u (∥ c)", "relative_intensity": 0, "raman_active": false, "kinetic_energy": "Si 62%, N 37%"}, {"frequency_cm-1": 634, "symmetry": "B2g", "relative_intensity": null, "raman_active": true, "kinetic_energy": "Si 60%, N 39%"}, {"frequency_cm-1": 646, "symmetry": "B3g", "relative_intensity": null, "raman_active": true, "kinetic_energy": "Si 59%, N 41%", "motion": "stretches Si–N"}, {"frequency_cm-1": 660, "symmetry": "B1g", "relative_intensity": null, "raman_active": true, "kinetic_energy": "Si 59%, N 41%", "motion": "stretches Si–N"}, {"frequency_cm-1": 673, "symmetry": "B1u (∥ c)", "relative_intensity": 12, "raman_active": false, "kinetic_energy": "N 52%, Si 48%", "motion": "stretches Si–N"}, {"frequency_cm-1": 676, "symmetry": "Au", "relative_intensity": null, "raman_active": false, "kinetic_energy": "N 54%, Si 46%", "motion": "stretches Si–N"}, {"frequency_cm-1": 679, "symmetry": "B2g", "relative_intensity": null, "raman_active": true, "kinetic_energy": "N 50%, Si 50%", "motion": "stretches Si–N"}, {"frequency_cm-1": 680, "symmetry": "B2u (∥ b)", "relative_intensity": 41, "raman_active": false, "kinetic_energy": "N 58%, Si 42%", "motion": "stretches Si–N"}, {"frequency_cm-1": 685, "symmetry": "B2u (∥ b)", "relative_intensity": 3, "raman_active": false, "kinetic_energy": "Si 61%, N 38%", "motion": "stretches Si–N"}, {"frequency_cm-1": 686, "symmetry": "Au", "relative_intensity": null, "raman_active": false, "kinetic_energy": "Si 69%, N 31%", "motion": "stretches Si–N"}, {"frequency_cm-1": 688, "symmetry": "B1u (∥ c)", "relative_intensity": 100, "raman_active": false, "kinetic_energy": "Si 56%, N 44%", "motion": "stretches Si–N"}, {"frequency_cm-1": 689, "symmetry": "Ag", "relative_intensity": null, "raman_active": true, "kinetic_energy": "Si 58%, N 42%", "motion": "stretches Si–N"}, {"frequency_cm-1": 691, "symmetry": "B3g", "relative_intensity": null, "raman_active": true, "kinetic_energy": "Si 50%, N 50%", "motion": "stretches Si–N"}, {"frequency_cm-1": 692, "symmetry": "B3u (∥ a)", "relative_intensity": 37, "raman_active": false, "kinetic_energy": "Si 58%, N 42%", "motion": "stretches Si–N"}, {"frequency_cm-1": 701, "symmetry": "B2g", "relative_intensity": null, "raman_active": true, "kinetic_energy": "Si 51%, N 48%", "motion": "stretches Si–N"}, {"frequency_cm-1": 711, "symmetry": "Au", "relative_intensity": null, "raman_active": false, "kinetic_energy": "N 50%, Si 50%", "motion": "stretches Si–N"}, {"frequency_cm-1": 725, "symmetry": "Ag", "relative_intensity": null, "raman_active": true, "kinetic_energy": "N 53%, Si 46%", "motion": "stretches Si–N"}, {"frequency_cm-1": 730, "symmetry": "B1u (∥ c)", "relative_intensity": 1, "raman_active": false, "kinetic_energy": "N 56%, Si 44%", "motion": "stretches Si–N"}, {"frequency_cm-1": 732, "symmetry": "B1g", "relative_intensity": null, "raman_active": true, "kinetic_energy": "N 62%, Si 38%"}, {"frequency_cm-1": 747, "symmetry": "B2u (∥ b)", "relative_intensity": 0, "raman_active": false, "kinetic_energy": "N 66%, Si 33%", "motion": "stretches Si–N"}, {"frequency_cm-1": 749, "symmetry": "B2g", "relative_intensity": null, "raman_active": true, "kinetic_energy": "N 65%, Si 34%", "motion": "stretches Si–N"}, {"frequency_cm-1": 756, "symmetry": "B3g", "relative_intensity": null, "raman_active": true, "kinetic_energy": "N 68%, Si 31%", "motion": "stretches Si–N"}, {"frequency_cm-1": 758, "symmetry": "B3u (∥ a)", "relative_intensity": 10, "raman_active": false, "kinetic_energy": "Si 53%, N 47%", "motion": "stretches Si–N"}, {"frequency_cm-1": 760, "symmetry": "B1g", "relative_intensity": null, "raman_active": true, "kinetic_energy": "N 54%, Si 45%", "motion": "stretches Si–N"}, {"frequency_cm-1": 859, "symmetry": "B3g", "relative_intensity": null, "raman_active": true, "kinetic_energy": "N 80%, Si 20%", "motion": "stretches Si–N"}, {"frequency_cm-1": 860, "symmetry": "Ag", "relative_intensity": null, "raman_active": true, "kinetic_energy": "N 81%, Si 19%", "motion": "stretches Si–N"}, {"frequency_cm-1": 867, "symmetry": "Au", "relative_intensity": null, "raman_active": false, "kinetic_energy": "N 82%, Si 18%", "motion": "stretches Si–N"}, {"frequency_cm-1": 869, "symmetry": "B2g", "relative_intensity": null, "raman_active": true, "kinetic_energy": "N 82%, Si 18%", "motion": "stretches Si–N"}, {"frequency_cm-1": 872, "symmetry": "B3u (∥ a)", "relative_intensity": 44, "raman_active": false, "kinetic_energy": "N 82%, Si 18%", "motion": "stretches Si–N"}, {"frequency_cm-1": 872, "symmetry": "B1u (∥ c)", "relative_intensity": 38, "raman_active": false, "kinetic_energy": "N 84%, Si 16%", "motion": "stretches Si–N"}, {"frequency_cm-1": 876, "symmetry": "B1g", "relative_intensity": null, "raman_active": true, "kinetic_energy": "N 81%, Si 19%", "motion": "stretches Si–N"}, {"frequency_cm-1": 882, "symmetry": "B2u (∥ b)", "relative_intensity": 83, "raman_active": false, "kinetic_energy": "N 83%, Si 17%", "motion": "stretches Si–N"}, {"frequency_cm-1": 890, "symmetry": "Ag", "relative_intensity": null, "raman_active": true, "kinetic_energy": "N 82%, Si 18%", "motion": "stretches Si–N"}, {"frequency_cm-1": 895, "symmetry": "B3u (∥ a)", "relative_intensity": 77, "raman_active": false, "kinetic_energy": "N 82%, Si 18%", "motion": "stretches Si–N"}, {"frequency_cm-1": 896, "symmetry": "B3g", "relative_intensity": null, "raman_active": true, "kinetic_energy": "N 83%, Si 17%", "motion": "stretches Si–N"}, {"frequency_cm-1": 897, "symmetry": "B1g", "relative_intensity": null, "raman_active": true, "kinetic_energy": "N 81%, Si 19%", "motion": "stretches Si–N"}, {"frequency_cm-1": 898, "symmetry": "B2u (∥ b)", "relative_intensity": 16, "raman_active": false, "kinetic_energy": "N 81%, Si 19%", "motion": "stretches Si–N"}, {"frequency_cm-1": 901, "symmetry": "Ag", "relative_intensity": null, "raman_active": true, "kinetic_energy": "N 82%, Si 18%", "motion": "stretches Si–N"}, {"frequency_cm-1": 906, "symmetry": "Au", "relative_intensity": null, "raman_active": false, "kinetic_energy": "N 83%, Si 17%", "motion": "stretches Si–N"}, {"frequency_cm-1": 909, "symmetry": "B1u (∥ c)", "relative_intensity": 86, "raman_active": false, "kinetic_energy": "N 83%, Si 17%", "motion": "stretches Si–N"}, {"frequency_cm-1": 916, "symmetry": "B2g", "relative_intensity": null, "raman_active": true, "kinetic_energy": "N 80%, Si 20%", "motion": "stretches Si–N"}, {"frequency_cm-1": 953, "symmetry": "B3u (∥ a)", "relative_intensity": 7, "raman_active": false, "kinetic_energy": "N 81%, Si 19%", "motion": "stretches Si–N"}, {"frequency_cm-1": 953, "symmetry": "B1g", "relative_intensity": null, "raman_active": true, "kinetic_energy": "N 83%, Si 17%", "motion": "stretches Si–N"}, {"frequency_cm-1": 953, "symmetry": "B1u (∥ c)", "relative_intensity": 8, "raman_active": false, "kinetic_energy": "N 96%", "motion": "stretches Si–N"}, {"frequency_cm-1": 956, "symmetry": "B2g", "relative_intensity": null, "raman_active": true, "kinetic_energy": "N 87%", "motion": "stretches Si–N"}, {"frequency_cm-1": 958, "symmetry": "B2u (∥ b)", "relative_intensity": 28, "raman_active": false, "kinetic_energy": "N 90%", "motion": "stretches Si–N"}, {"frequency_cm-1": 963, "symmetry": "Au", "relative_intensity": null, "raman_active": false, "kinetic_energy": "N 85%", "motion": "stretches Si–N"}, {"frequency_cm-1": 967, "symmetry": "B3g", "relative_intensity": null, "raman_active": true, "kinetic_energy": "N 93%", "motion": "stretches Si–N"}, {"frequency_cm-1": 986, "symmetry": "B1u (∥ c)", "relative_intensity": 6, "raman_active": false, "kinetic_energy": "N 83%, Si 17%", "motion": "stretches Si–N"}, {"frequency_cm-1": 995, "symmetry": "B2g", "relative_intensity": null, "raman_active": true, "kinetic_energy": "N 88%", "motion": "stretches Si–N"}, {"frequency_cm-1": 995, "symmetry": "Au", "relative_intensity": null, "raman_active": false, "kinetic_energy": "N 84%, Si 15%", "motion": "stretches Si–N"}, {"frequency_cm-1": 996, "symmetry": "Ag", "relative_intensity": null, "raman_active": true, "kinetic_energy": "N 83%, Si 17%", "motion": "stretches Si–N"}, {"frequency_cm-1": 1010, "symmetry": "B2u (∥ b)", "relative_intensity": 3, "raman_active": false, "kinetic_energy": "N 76%, Si 24%", "motion": "stretches Si–N"}, {"frequency_cm-1": 1014, "symmetry": "B1g", "relative_intensity": null, "raman_active": true, "kinetic_energy": "N 82%, Si 18%", "motion": "stretches Si–N"}, {"frequency_cm-1": 1017, "symmetry": "B3u (∥ a)", "relative_intensity": 3, "raman_active": false, "kinetic_energy": "N 80%, Si 19%", "motion": "stretches Si–N"}, {"frequency_cm-1": 1025, "symmetry": "B3g", "relative_intensity": null, "raman_active": true, "kinetic_energy": "N 75%, Si 24%", "motion": "stretches Si–N"}]}, "structure": {"cell": {"a": 5.121, "b": 10.196, "c": 14.788}, "sites": [["Ca", "8c", 0.1521, 0.2257, 0.1875], ["Ca", "8c", 0.241, 0.509, 0.5651], ["Si", "8c", 0.1837, 0.23, 0.4373], ["Si", "8c", 0.2272, 0.5163, 0.812], ["N", "8c", 0.0949, 0.5232, 0.2156], ["N", "8c", 0.1486, 0.7231, 0.0354], ["N", "8c", 0.1953, 0.5732, 0.4091], ["N", "8c", 0.2234, 0.1799, 0.8382]], "relaxed_in": "r²SCAN", "starting_structure": "a measured one from the Crystallography Open Database"}, "ground_state": {"method": "r²SCAN", "program": "dft", "energy_above_hull_meV_per_atom": 14, "magnetic_order": "none"}, "notes_on_the_results": {"notes": ["The second strongest line, at 909 cm⁻¹, is 86% as strong as the strongest, so a small error could make them change places.", "The Born charges, as means over directions and each element's atoms, are 2.40 for Ca, 3.13 for Si and −2.76 for N. A line's dipole needn't follow from the mean Born charges, since their principal values run from −3.67 to −2.17 for N.", "The remaining notes are on the crystal's structure and ground state.", "The crystal lies 14 meV per atom above another structure of this formula, one from our own calculations in space group P2_12_12_1."]}, "run_times": {"this_property": ["r²SCAN DFPT Γ-point phonons, permittivity and Born charges with their ground state (64 atoms, 16 k-points, further k-points of its own for the field's response): 5.7 min on 16 vCPUs (AMD EPYC)."]}}